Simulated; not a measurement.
{"formula": "Y4Pt", "space_group": "I4/m", "property": "orbital make-up of the electronic states", "method": {"name": "r²SCAN, with Löwdin's projections of the states", "program": "our DFT code", "known_error": "In our tests on 61 crystals, our DFT code and VASP agreed within 0.05 eV on a centre and 1 point on a share nine times in ten, but another choice of orbitals often changes a share by 10 to 60% of itself, and typically moves a centre by 0.1 eV, or by 0.3 for an early metal's d and 0.7 for a metal's p."}, "notes": ["Our DFT code projects the states on free atoms' orbitals, made orthogonal by Löwdin's method, and our own script averages over energy, so counts and shares are approximate.", "A shell's centre is the mean energy of the middle 80% of its filled states, over all its element's atoms, and its marks are the means around their 10% and 90% points. Its count includes its share of the bonds, so a formally empty shell has one too.", "Energies are from the Fermi level, and states are counted down to −12 eV, or −17 for Y 4d. A shell may have gaps between its marks, so its centre is a mean and needn't be a level. Weight in a distant band can pull a mark far out, and the centre too.", "Densities of states are of both spins, and are converged to about 5%, except beside narrow peaks and in dips. Those at the Fermi level are averaged over about 0.1 eV, so beside a steep edge they take in its tail.", "The rest of the states lies in shells that aren't named, such as most elements' outer s, or in no orbital, as between the atoms. Most metals' empty p shells aren't projected on, so their neighbours' counts and shares take in part of that weight.", "The d shell of Y is wide enough to take in part of the neighbours' states, so its weight in the filled states and at the Fermi level can be too high.", "These states are calculated without spin–orbit coupling, which would split Pt 5d.", "The remaining notes are on the crystal's structure and ground state.", "r²SCAN can give a metal moments that are too large, or that the real one lacks, and can choose the wrong order."], "values": {"filled_shells": {"Y 4d": {"electrons_per_atom": 2.0, "centre_eV": -1.49, "lower_mark_eV": -3.9, "upper_mark_eV": -0.3}, "Pt 5d": {"electrons_per_atom": 9.0, "centre_eV": -3.72, "lower_mark_eV": -4.1, "upper_mark_eV": -2.8}}, "states_at_the_fermi_level_per_eV_per_atom": 0.56, "mean_states_per_eV_per_atom_in_ranges_from_the_fermi_level": {"−1.5 to 0 eV": 0.84, "−0.3 to 0 eV": 0.65, "0 to 0.3 eV": 0.52, "0 to 1.5 eV": 1.21}, "shares_at_the_fermi_level_percent": {"Y 4d": 79, "Pt 5d": 6, "the rest": 14}, "states_at_the_fermi_level_per_eV_per_atom_of_its_element": {"Y 4d": 0.55, "Pt 5d": 0.17}}, "structure": {"cell": {"a": 8.889, "c": 3.615}, "sites": [["Y", "8h", 0.242, 0.4274, 0], ["Pt", "2a", 0, 0, 0]], "relaxed_in": "r²SCAN", "starting_structure": "a calculated one from the Alexandria database"}, "ground_state": {"method": "r²SCAN", "program": "our DFT code", "energy_above_hull_meV_per_atom": 75, "magnetic_order": "antiferromagnetic"}, "notes_on_the_results": {"notes": ["Within 1.5 eV of the Fermi level the density of states, per eV and atom and averaged over about 0.1 eV, is highest (1.67) at +0.80 eV. Within 1.5 eV of the Fermi level it is lowest (0.49) at +0.15 eV."]}, "run_times": {"this_property": ["Our DFT code, r²SCAN single point with density of states, 2 runs (10 atoms, 160 k-points, 1,152-point k-mesh for the density of states, spin-polarised): 46 to 72 s each on 16 vCPUs (AMD EPYC)."]}}